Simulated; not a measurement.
{"formula": "SrMnIrO6", "space_group": "P312", "property": "refractive index and optical absorption", "method": {"name": "r²SCAN+U by independent particles, moved to HSE06's gap, without excitons, local fields, phonons or spin–orbit coupling", "program": "dft", "known_error": "We have no test on magnets, and in our tests on 54 other crystals with direct gaps over 1.2 eV, it missed the refractive index measured below the gap by 3% on average."}, "notes": ["Spin–orbit coupling, which is left out, may change the gap and this spectrum.", "The onsets share the error of HSE06's gap. In our tests on 44 magnetic insulators of 3d metals, HSE06 missed the measured gap, mostly an edge of absorption, by 0.7 eV on average, and was usually too wide.", "The remaining notes are on the crystal's structure and ground state.", "The magnetic orders were compared without spin–orbit coupling, which is strong on Ir, and can change which is lowest.", "r²SCAN+U can choose the wrong magnetic order, or give one to a crystal that really has none."], "caution": "Some of these results are doubtful; see the notes after them.", "values": {"refractive_index_at_long_wavelengths": 2.41, "electronic_permittivity": 5.83, "refractive_index_at_589_nm": 2.8, "refractive_index_at_589_nm_by_polarisation": {"across c": 2.83, "along c": 2.75}, "birefringence_at_long_wavelengths": 0.228, "birefringence_at_589_nm": 0.075, "abbe_number": null, "onset_of_direct_absorption_at_1_per_μm_eV": 2.07, "onset_above_band_gap_eV": 0.28, "onset_of_direct_absorption_at_10_per_μm_eV": 2.65, "direct_absorption_at_589_nm_per_μm": 2.3, "efficiency_of_an_ideal_solar_cell_0.5_μm_thick_by_direct_absorption_percent": 16.8}, "structure": {"cell": {"a": 5.08, "c": 5.366}, "sites": [["Sr", "1a", 0, 0, 0], ["Mn", "1d", "1/3", "2/3", 0.5], ["Ir", "1f", "2/3", "1/3", 0.5], ["O", "6l", 0.0045, 0.379, 0.6961]], "relaxed_in": "r²SCAN+U (U = 1.7 eV on Mn)", "starting_structure": "a calculated one from the Alexandria database"}, "ground_state": {"method": "r²SCAN+U", "program": "dft", "energy_above_hull_meV_per_atom": 0, "magnetic_order": "antiferromagnetic"}, "notes_on_the_results": {"notes": ["Every transition is moved up by 1.18 eV, which makes the least direct gap 2.03 eV, as in HSE06. The band gap in HSE06 is 1.79 eV, and without phonons nothing is absorbed between the two.", "The transition across r²SCAN+U's least direct gap is forbidden or nearly so: its Kane energy 2|p|²/m is under 0.01 eV. No transition at that point up to 3.0 eV higher has a mean Kane energy of 1 eV.", "The polarisations' onsets lie close together: their spread, from where one reaches 1 per μm to where all do, is 0.02 eV.", "Up to 9 eV, the mean ε₂, smoothed, has 5 peaks, of which the lowest in energy and the most prominent are 7.8 at 3.3 eV, 5.1 at 3.9 eV, 4.3 at 5.4 eV and 8.2 at 8.2 eV.", "Light of 589 nm lies above the direct gap, so the index there is the real part of a complex one, which we haven't tested and which can change fast with the wavelength. The mean index rises by 0.3808 from 656 to 486 nm, for an Abbe number of 4.7, which doesn't count, since the crystal absorbs at or near those wavelengths.", "Sunlight (AM1.5G) offers 19.8 mA/cm² above the band gap of 1.79 eV, of which a film 500 nm thick on a mirror, with no reflection at its front, absorbs 12.3 by direct transitions. With only the radiative loss of a perfect absorber with that gap, a film's efficiency would be 16.8%. That is as uncertain as the absorption near the edge.", "The shift exceeds the gap that it corrects, so the strength of the absorption near the edge is uncertain. Where that absorption is strong, the index is uncertain too, even at long wavelengths. In a magnet one shift for all transitions is crude, and those within an ion's own shell, which colour many such crystals, are missing. If p, d or f levels of Ir form a band edge, spin–orbit coupling mixes them, which can brighten a weak or forbidden transition, though not one that parity forbids.", "HSE06 can hold up moments and open a false gap in a compound of a 4d or 5d metal that is really a metal, as many ruthenates and molybdates are.", "The remaining notes are on the crystal's structure and ground state.", "The crystal has moments on Ir, which has no U, and in our tests on such compounds the gap in r²SCAN+U was typically a third of HSE06's."]}, "run_times": {"this_property": ["HSE06 single point with band energies (18 atoms, 32 k-points, bands at 1 k-point, spin-polarised): 53 s on 16 vCPUs (AMD EPYC).", "r²SCAN+U single point with independent-particle optics, 2 runs (18 atoms, 256 k-points, spin-polarised): 41 s (1 k-point for the optics, 54 empty bands) and 7.6 min (83 empty bands) on 16 vCPUs (AMD EPYC).", "Together these used 2.4 vCPU-hours."]}}